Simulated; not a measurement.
{"material": "amorphous Si oxynitride with 52% N", "nominal_atomic_percent": {"N": 31.9, "O": 29.45, "Si": 38.65}, "how_its_cells_were_made": "The learned potential PET-MAD-S 1.6 cooled 6 melts of about 100 atoms (starting temperature 3800 to 4500 K) at 85 to 99 K/ps, with its pressure corrected to DFT's, to 45% of their starting temperature, and then to 300 K in a few ps. VASP, in r²SCAN+rVV10 without spin, then relaxed each glass's atoms and volume at 0 K. Springs kept the hot anions from pairing. So fast a quench leaves more disorder than a real glass has, and the composition may really crystallise or unmix.", "cell": "Number 5 of 6. One cell's values scatter about the glass's.", "atoms_in_the_cell": {"N": 32, "O": 30, "Si": 39}, "structure": {"method": "A learned potential's quench, last relaxed in r²SCAN+rVV10 by our DFT code.", "cubic_cell_side_angstrom": 10.724, "positions_angstrom": {"N": [[7.48, 7.34, 7.86], [0.14, 4.44, 1.63], [2.78, 3.49, 2.35], [6.03, 10.03, 2.24], [4.22, 8.46, 3.5], [9.85, 2.74, 3.48], [9.25, 1.25, 0.83], [7.24, 8.21, 3.44], [0.91, 0.59, 7.57], [8.88, 5.86, 5.88], [4.35, 1.61, 2.9], [1.38, 1.61, 1.67], [9.2, 8.2, 9.79], [1.42, 3.73, 10.33], [8.91, 1.89, 8.2], [0.79, 6.42, 10.24], [2.28, 4.78, 7.73], [7.11, 2.51, 9.99], [8.24, 6.74, 1.3], [3.78, 4.2, 5.84], [6.01, 9.26, 7.97], [0.13, 10.35, 10.71], [6.18, 5.46, 10.31], [8.54, 5.29, 3.44], [8.6, 9.51, 1.37], [2.82, 2.42, 8.19], [1.61, 7.97, 3.65], [9.93, 1.58, 5.62], [10.14, 6.5, 7.87], [7.93, 10.44, 9.43], [4.93, 4.14, 8.69], [7.61, 0.65, 3.76]], "O": [[0.97, 3.81, 5.33], [0.01, 7.9, 1.37], [1.76, 1.61, 4.3], [0.1, 8.24, 5.92], [6.59, 1.88, 1.73], [4.86, 3.4, 0.62], [8.26, 3.71, 1.43], [2.37, 8.59, 0.18], [1.3, 6.25, 5.71], [0.18, 10.19, 2.74], [2.7, 6.57, 1.7], [0.98, 8.64, 8.77], [5.42, 7.7, 5.77], [6.26, 1.14, 7.64], [2.94, 8.56, 5.9], [3.76, 0.15, 7.4], [0.07, 3.27, 7.94], [3.62, 6.02, 4.12], [5.25, 4.18, 3.24], [5.55, 7.15, 1.66], [2.56, 0.05, 9.6], [4.84, 6.73, 7.99], [6.28, 5.3, 5.2], [8.13, 4.51, 7.93], [5.16, 10.23, 5.54], [7.74, 3.19, 5.04], [9.57, 4.4, 9.92], [3.5, 6.25, 10.07], [9.69, 7.79, 3.59], [6.6, 8.1, 10.31]], "Si": [[0.21, 8.54, 2.83], [8.63, 1.91, 4.47], [1.49, 9.64, 9.98], [5.87, 3.74, 10.1], [1.58, 7.97, 5.32], [8.37, 6.95, 3.04], [8.49, 6.06, 7.57], [4.78, 4.92, 4.62], [7.44, 8.75, 9.04], [5.91, 7.71, 7.3], [0.37, 2.43, 4.66], [3.08, 7.22, 3.12], [7.89, 2.27, 0.84], [9.22, 3.52, 8.61], [9.2, 8.02, 0.75], [0.08, 0.56, 1.44], [9.11, 10.45, 10.68], [7.68, 9.82, 2.8], [2.61, 1.83, 2.92], [6.69, 6.78, 0.52], [9.42, 4.11, 2.5], [3.74, 3.74, 7.57], [2.33, 6.97, 0.16], [10.64, 7.48, 9.15], [1.47, 3.3, 1.27], [4.42, 8.82, 5.16], [5.94, 0.87, 2.81], [5.32, 10.58, 7.19], [10.36, 6.68, 6.21], [0.19, 4.9, 10.7], [2.1, 4.74, 6.04], [5.69, 8.42, 2.67], [7.84, 4.84, 4.92], [10.33, 1.47, 7.28], [7.44, 1.25, 8.78], [4.82, 5.78, 9.27], [4.45, 3.25, 2.17], [1.6, 3.52, 8.66], [2.46, 0.77, 8.13]]}}, "density": {"method": "The volume that VASP's r²SCAN+rVV10 gave after the learned potential's quench.", "known_error": "It was 4% from the measured density (root mean square) in 45 oxide glasses and dense films.", "g_per_cm3": 2.72}, "thermal_conductivity": {"method": "Calculated by the harmonic theory of Allen and Feldman, in r²SCAN+rVV10 without spin, by our plane-wave PAW DFT code. That relaxed the cell's atoms again at its volume, to 0.003 eV/Å, and found its force constants by perturbation theory, at 500 eV and Γ. They were interpolated to 4×4×4 wavevectors, with the long-ranged forces of the Born charges. A mode's diffusivity sums its couplings to the others by the heat flux, and we gave that sum's delta function a Gaussian's standard deviation of 1.7 meV, which is four spacings of the lower half of the modes. The modes have Bose–Einstein statistics, and the structure is frozen at every temperature. Anharmonicity, the long free paths of sound waves, any electrons' heat and a film's interfaces are left out.", "known_error": "It usually reads low, and it failed its check on films. For about 55 bulk oxide glasses at room temperature, it gave a median 0.8 of the measured value, and 0.65 to 1.1 for eight in ten. About a quarter of those were measured as diffusivities, which we multiplied by our own heat capacities. For 19 oxide and nitride films the median was 0.8 too, but that range was 0.5 to 1.6, and it predicted the changes between one laboratory's films no better than assuming none. In–Zn and In–Ga–Zn oxides read 0.45 to 0.75, and no oxide of Hf or Zr could be checked. Other temperatures are nearly unchecked, and the cold values can be much lower still, as Si₃N₄'s was at 100 K.", "cautions": ["Some of these results are doubtful; see the notes after them."], "at_300_k_w_per_m_k": 1.15, "along_x_y_and_z_at_300_k_w_per_m_k": [1.32, 1.07, 1.05], "by_temperature_w_per_m_k": {"100 K": 0.456, "150 K": 0.705, "200 K": 0.893, "250 K": 1.04, "300 K": 1.15, "400 K": 1.3, "500 K": 1.39, "600 K": 1.45}, "notes_on_the_results": {"cautions": ["In this cell, halving or doubling the Gaussian changes the value at 100 K by 11%."]}}, "dielectric_response": {"method": "Perturbation theory in r²SCAN+rVV10 by our DFT code, on a shifted 2×2×2 mesh, with the ions' part from the harmonic modes at Γ. One soft mode can dominate that part in a cell.", "known_error": "These weren't themselves checked against measurements. In 356 oxide cells both constants were a median 2% above those of a method in VASP, whose static constant erred by about 25% against measured oxides. That one was 1.6 to 1.8 times too high for five of nine films with much La or Zr, and only 0.4 to 0.6 of the four highest measured constants, those of Nb₂O₅, SrTa₂O₆, LaLuO₃ and a bismuth borate.", "electronic_dielectric_constant": 3.12, "static_dielectric_constant": 6.19, "mean_born_charges_e": {"N": -2.19, "O": -1.85, "Si": 3.22}}, "run_times": ["r²SCAN+rVV10 relaxation, perturbation theory with a field and Allen–Feldman sums in our DFT code (101 atoms): 417 s on 16 vCPUs (AMD EPYC)."]}